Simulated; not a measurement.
{"formula": "SrPt2In", "space_group": "Pmma", "property": "Bader charges", "method": {"name": "r²SCAN, with Bader's analysis of the density", "program": "our DFT code", "known_error": "In our tests on over 100 crystals, our DFT code's and VASP's mean charges of an element differed by 0.01 e in the median, and by about 0.3 e at most, in perchlorates, where our DFT code's match a calculation with all the electrons."}, "notes": ["Sites are numbered by element in the order of the structure's list, and are given only where an element's atoms differ by 0.05 e or more.", "A Bader charge is not an oxidation state: in a salt it's usually smaller, and in an alloy it also counts how the atoms share the space.", "Our own script averages the atoms' charges, and gives any maximum of the density on a bond between two like atoms of a non-metal or metalloid to those atoms.", "Electrons between the atoms, as in an electride, count as an atom's unless the density has a maximum there.", "The values leave out spin–orbit coupling."], "values": {"mean_charges_e": {"Sr": 1.39, "Pt": -0.7, "In": 0.02}, "charges_of_unlike_sites_e": {"Pt1": -0.6, "Pt2": -0.81}, "mean_basin_volumes_Å3": {"Sr": 18.8, "Pt": 21.9, "In": 28.3}}, "structure": {"cell": {"a": 5.659, "b": 4.383, "c": 7.335}, "sites": [["Sr", "2e", 0.25, 0, 0.282], ["Pt", "2b", 0, 0.5, 0], ["Pt", "2e", 0.25, 0, 0.8684], ["In", "2f", 0.25, 0.5, 0.6562]], "relaxed_in": "r²SCAN", "starting_structure": "a calculated one from the Alexandria database"}, "ground_state": {"method": "r²SCAN", "program": "our DFT code", "energy_above_hull_meV_per_atom": 95, "magnetic_order": "none"}, "run_times": {"this_property": ["Our DFT code, r²SCAN single point with Bader charges (8 atoms, 480 k-points): 37 s on 4 vCPUs (Intel Xeon)."]}}